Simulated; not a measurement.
{"formula": "Sr2CaGaO", "space_group": "P4/mmm", "property": "orbital make-up of the electronic states", "method": {"name": "r²SCAN+rVV10, with Löwdin's projections of the states", "program": "our DFT code", "known_error": "In our tests on 61 crystals, our DFT code and VASP agreed within 0.05 eV on a centre and 1 point on a share nine times in ten, but another choice of orbitals often changes a share by 10 to 60% of itself, and typically moves a centre by 0.1 eV, or by 0.3 for an early metal's d and 0.7 for a metal's p."}, "notes": ["Our DFT code projects the states on free atoms' orbitals, made orthogonal by Löwdin's method, and our own script averages over energy, so counts and shares are approximate.", "A shell's centre is the mean energy of the middle 80% of its filled states, over all its element's atoms, and its marks are the means around their 10% and 90% points. Its count includes its share of the bonds, so a formally empty shell has one too.", "What a shell has below the lowest energy that is counted, as in the 2s bands of N, O and F, is left out, so its count can be short.", "Energies are from the Fermi level, and states are counted down to −12 eV, or −17 for Ga 4s. A shell may have gaps between its marks, so its centre is a mean and needn't be a level. Weight in a distant band can pull a mark far out, and the centre too.", "Densities of states are of both spins, and are converged to about 5%, except beside narrow peaks and in dips. Those at the Fermi level are averaged over about 0.1 eV, so beside a steep edge they take in its tail.", "The rest of the states lies in shells that aren't named, such as most elements' outer s, or in no orbital, as between the atoms. Most metals' empty p shells aren't projected on, so their neighbours' counts and shares take in part of that weight.", "The empty d shells of Sr and Ca are projected on for the shares, and not for the counts.", "The d shells of Sr and Ca are wide enough to take in part of the neighbours' states, so their weight at the Fermi level can be too high."], "caution": "The crystal's structure or ground state is in some doubt; see the notes after the results.", "values": {"filled_shells": {"Ga 4s": {"electrons_per_atom": 1.6, "centre_eV": -5.46, "lower_mark_eV": -5.9, "upper_mark_eV": -4.3}, "Ga 4p": {"electrons_per_atom": 3.5, "centre_eV": -0.81, "lower_mark_eV": -1.6, "upper_mark_eV": -0.2}, "O 2p": {"electrons_per_atom": 5.4, "centre_eV": -4.38, "lower_mark_eV": -4.9, "upper_mark_eV": -3.9}}, "states_at_the_fermi_level_per_eV_per_atom": 0.32, "mean_states_per_eV_per_atom_in_ranges_from_the_fermi_level": {"−1.5 to 0 eV": 0.57, "−0.3 to 0 eV": 0.45, "0 to 0.3 eV": 0.3, "0 to 1.5 eV": 0.23}, "shares_at_the_fermi_level_percent": {"Ga 4p": 45, "Sr 4d": 36, "Ca 3d": 12, "Ga 4s": 1, "the rest": 6}, "states_at_the_fermi_level_per_eV_per_atom_of_its_element": {"Sr 4d": 0.29, "Ca 3d": 0.2, "Ga 4s": 0.012, "Ga 4p": 0.71, "O 2p": 0.007}}, "structure": {"cell": {"a": 5.192, "c": 4.615}, "sites": [["Sr", "2e", 0, 0.5, 0.5], ["Ca", "1a", 0, 0, 0], ["Ga", "1c", 0.5, 0.5, 0], ["O", "1b", 0, 0, 0.5]], "relaxed_in": "r²SCAN+rVV10", "starting_structure": "a calculated one from the Alexandria database"}, "ground_state": {"method": "r²SCAN+rVV10", "program": "our DFT code", "energy_above_hull_meV_per_atom": 70, "magnetic_order": "antiferromagnetic"}, "notes_on_the_results": {"notes": ["Within 1.5 eV of the Fermi level the density of states, per eV and atom and averaged over about 0.1 eV, is highest (1.02) at −0.35 eV. It stays above half of that from −0.53 to −0.23 eV. Within 1.5 eV of the Fermi level it is lowest (0.061) at +0.85 eV.", "The remaining notes are on the crystal's structure and ground state.", "Only some starts reach its moments, and DFT often gives such a metal moments that the real one lacks, so this one's may not be real."]}, "run_times": {"this_property": ["Our DFT code, r²SCAN+rVV10 single point with density of states, 4 runs (10 atoms, 196 k-points, 1,183-point k-mesh for the density of states, spin-polarised): 25 to 27 s each on 16 vCPUs (AMD EPYC), summing to 1.8 min.", "Of these, the runs added for the analysis of the shells (methods run: r²SCAN+rVV10) used 14 vCPU-minutes.", "Of these, the runs added for the analysis of the Fermi level (methods run: r²SCAN+rVV10) used 14 vCPU-minutes.", "A calculation may also rest on runs that weren't added for it."]}}